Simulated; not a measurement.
{"formula": "Rb2Li2CaBr6", "space_group": "C2/m", "property": "relaxed structure and formation energy", "method": {"name": "r²SCAN+rVV10", "program": "dft"}, "notes": ["The hull is built from a list of measured and predicted phases of these elements, in the same method. Most of those were relaxed by a learned potential and then loosely by DFT, which in a few left the potential's cell as it was.", "A label such as Br1 counts that element's sites, in the structure's order.", "The formation energy is relative to bcc Rb, bcc Li, fcc Ca and solid Br₂.", "Our list of phases has no other structure of this formula, so none was compared.", "The gap of a halide in r²SCAN+rVV10 is typically 25 to 35% too narrow, by our tests."], "structure": {"cell": {"a": 13.336, "b": 7.774, "c": 7.962, "beta": 117.51}, "sites": [["Rb", "4i", 0.2183, 0, 0.6799], ["Li", "4i", 0.4375, 0, 0.25], ["Ca", "2a", 0, 0, 0], ["Br", "4i", 0.2379, 0, 0.1209], ["Br", "8j", 0.051, 0.2485, 0.2971]], "relaxed_in": "r²SCAN+rVV10", "before_relaxation": {"source": "a calculated one from the Alexandria database", "space_group": "C2/m", "cell": {"a": 13.341, "b": 7.987, "c": 8.401, "beta": 116.86}, "sites": [["Rb", "4i", 0.2087, 0, 0.6673], ["Li", "4i", 0.4399, 0, 0.2268], ["Ca", "2a", 0, 0, 0], ["Br", "4i", 0.2372, 0, 0.094], ["Br", "8j", 0.0527, 0.246, 0.2866]]}}, "values": {"formation_energy_eV_per_atom": -1.933, "energy_above_hull_meV_per_atom": 71, "cohesive_energy_eV_per_atom": 3.39, "band_gap_eV": 4.82, "gap_is_direct": false, "least_direct_gap_eV": 4.86, "density_g_per_cm3": 3.2, "volume_Å3_per_atom": 33.28, "magnetic_order": "none", "dimensions_of_bonding": 3, "is_polar": false, "nearest_neighbours_Å": {"Li–Br": 2.37, "Ca–Br": 2.86, "Rb–Br": 3.4}, "neighbours": {"Rb": "9 Br (5 at 3.40 to 3.58 and 4 at 4.14 to 4.16 Å) and 1 Li at 4.11 Å [1 more Br at 4.58 Å]", "Li": "3 Br (1 at 2.37 and 2 at 2.39 Å) [LiBr₃ trigonal plane]", "Ca": "6 Br (2 at 2.86 and 4 at 2.88 Å) [CaBr₆ octahedron, angles 84 to 96°]", "Br1": "1 Li at 2.37 Å, 1 Ca at 2.86 Å and 3 Rb (1 at 3.40 and 2 at 4.14 Å)", "Br2": "1 Li at 2.39 Å, 1 Ca at 2.88 Å and 3 Rb (1 at 3.42, 1 at 3.58 and 1 at 4.16 Å)"}, "shortest_distances_of_other_pairs_Å": {"Li–Li": 3.53}, "lowest_mixture_of_other_formulas": [{"formula": "LiBr", "space_group": "Fm-3m", "share_of_atoms": 0.364, "formation_energy_eV_per_atom": -1.736, "structure_is_from": "the Materials Project"}, {"formula": "Rb4CaBr6", "space_group": "R-3c", "share_of_atoms": 0.333, "formation_energy_eV_per_atom": -2.101, "structure_is_from": "Alexandria"}, {"formula": "RbCaBr3", "space_group": "Cmcm", "share_of_atoms": 0.303, "formation_energy_eV_per_atom": -2.219, "structure_is_by_analogy": true}], "energy_above_that_mixture_meV_per_atom": 71}, "notes_on_the_results": {"notes": ["DFT reaches this structure both by itself and after a learned potential has taken the relaxation's first steps. No distortion of lower symmetry was looked for, except any that an order of spins or orbitals brings, so the crystal may be unstable against one.", "Through its 3 Br, Li shares corners with 3 Ca. Through its 6 Br, Ca shares corners with 6 Li. That count leaves out Rb.", "No moments survive from a start with parallel spins.", "The band gap is indirect, from the zone-boundary point k = (1, 0, 0) to Γ. The least direct gap lies at Γ. Here k is in the reciprocal axes of the conventional cell."], "on_the_method": {"known_error": "On compounds with a large volume per atom in our tests, it missed measured formation enthalpies by 0.06 eV per atom and volumes by 1.7% on average. Its competing phases and elements may have used any of our builds. Put on one zero, their energies agreed within 0.13 meV per atom in nine of ten, but about one magnetic run in fifty ended in another state."}}, "run_times": {"relaxation_and_ground_state": ["The learned potential PET-MAD, first guess at the structure, which DFT may not use (11 atoms): 15 s on 4 vCPUs (AMD EPYC).", "r²SCAN+rVV10 single point, 2 runs (11 atoms, 24 k-points, spin-polarised): 15 to 17 s each on 4 vCPUs (Intel Xeon).", "r²SCAN+rVV10 single point (11 atoms, 5×5×5 k-mesh): 10 s on 16 vCPUs (Intel Xeon).", "r²SCAN+rVV10 relaxation (11 atoms, 24 k-points, 6 steps): 7 s on 16 vCPUs (Intel Xeon).", "r²SCAN+rVV10 relaxation (11 atoms, 18 k-points, 5 steps): 19 s on 4 vCPUs (Intel Xeon).", "r²SCAN+rVV10 single point with band energies (11 atoms, 3×3×3 k-mesh, bands at 81 k-points): 14 s on 16 vCPUs (Intel Xeon).", "r²SCAN+rVV10 single point with band energies (11 atoms, 3×3×3 k-mesh, bands at 20 k-points): 17 s on 4 vCPUs (Intel Xeon).", "Together these used 14 vCPU-minutes."]}}